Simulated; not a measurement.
{"formula": "Cs2AgSbCl6", "space_group": "Fm-3m", "property": "relaxed structure and ground state", "method": {"name": "PBE0", "program": "dft", "in_general": "The crystal is relaxed with density functional theory in a plane-wave PAW code, using PBE0, a hybrid functional with a quarter of exact exchange, with spin. DFT starts from a learned potential's guess (PET-MAD or PET-OMat) where that lies near the starting structure, and from the starting structure too where the guess goes far. A few collinear magnetic orders are tried wherever a moment survives, and the relaxation keeps the starting symmetry unless such an order lowers it. All this is at 0 K, for perfectly ordered crystals, without zero-point energy, spin–orbit coupling, a Hubbard U or long-range dispersion forces. Here r²SCAN relaxes each crystal first and searches its magnetic orders. PBE0 then relaxes it again on a coarser k-mesh, and its energy is corrected to the usual mesh by the change that r²SCAN shows between the two. In HSE06, where we tested it, that leaves an error of about 2 meV per atom in an insulator, and up to 20 in a metal. Where both functionals give a crystal no moments and a gap of over 0.15 eV, and r²SCAN shows that the coarser mesh displaces its structure, that is corrected in the same way.", "caveats": ["Here k is in the reciprocal axes of the conventional cell. PBE0 is meant for wide gaps. In our tests, those that it put under 5 eV were 0.5 eV too wide on average, though ZnO's and AgCl's were a little too narrow."]}, "structure": {"cell": {"a": 10.792}, "sites": [["Cs", "8c", 0.25, 0.25, 0.25], ["Ag", "4a", 0, 0, 0], ["Sb", "4b", 0.5, 0.5, 0.5], ["Cl", "24e", 0.2547, 0, 0]], "relaxed_in": "PBE0", "starting_structure": "a measured one from the Crystallography Open Database", "before_relaxation": {"space_group": "Fm-3m", "cell": {"a": 10.664}, "sites": [["Cs", "8c", 0.25, 0.25, 0.25], ["Ag", "4a", 0, 0, 0], ["Sb", "4b", 0.5, 0.5, 0.5], ["Cl", "24e", 0.2537, 0, 0]]}}, "values": {"volume_Å3_per_atom": 31.43, "density_g_per_cm3": 3.74, "formation_energy_eV_per_atom": -1.397, "band_gap_eV": 2.93, "least_direct_gap_eV": 3.97, "magnetic_order": "none"}, "measured": ["Measured at 213 K: a = 10.664 Å (Tran et al., Materials Horizons, 2017; COD 1546185). The relaxed volume is 3.6% larger. In the measured cell, the relaxed fractional coordinates put every atom within 0.02 Å of its measured place."], "notes_on_the_results": {"notes": ["Relaxed Cs₂AgSbCl₆: space group Fm-3m, 10 atoms in the primitive cell, 31.43 Å³ per atom, 3.74 g/cm³", "Neighbours: Cs has 12 Cl at 3.82 Å [CsCl₁₂ cuboctahedron]. Ag has 6 Cl at 2.75 Å [AgCl₆ octahedron]. Sb has 6 Cl at 2.65 Å [SbCl₆ octahedron]. Cl has 1 Sb at 2.65 Å, 1 Ag at 2.75 Å (Sb–Cl–Ag 180°) and 4 Cs at 3.82 Å.", "Formation energy: −1.397 eV per atom, from bcc Cs (space group Im-3m), fcc Ag (space group Fm-3m), rhombohedral Sb (space group R-3m) and Cl₂ molecules.", "Magnetism: no moments.", "r²SCAN had relaxed the crystal to 30.71 Å³ per atom.", "Band gap (PBE0): 2.93 eV, indirect, from X to L. The least direct gap is 3.97 eV, at a point near k = (0.75, 0.5, 0.25). On this structure r²SCAN's gap is 1.71 eV, and its least direct gap is 2.69 eV. Here k is in the reciprocal axes of the conventional cell. PBE0 is meant for wide gaps. In our tests, those that it put under 5 eV were 0.5 eV too wide on average, though ZnO's and AgCl's were a little too narrow."]}, "run_times": {"this_calculation": ["r²SCAN single point, 4 runs (10 atoms): from 6 s (5×5×5 k-mesh) to 9 s (3×3×3 k-mesh, spin-polarised) on 4 vCPUs, summing to 29 s.", "r²SCAN relaxation (10 atoms, 3×3×3 k-mesh, 3 steps): 8 s on 4 vCPUs (Intel Xeon).", "PBE0 relaxation (10 atoms, 16 k-points, 5 steps): 30 s on 16 vCPUs (AMD EPYC).", "r²SCAN single point with band energies, 3 runs (10 atoms, 3×3×3 k-mesh): from 8 s (bands at 15 k-points) to 13 s (bands at 22 k-points) on 4 vCPUs (Intel Xeon), summing to 30 s.", "PBE0 single point with band energies (10 atoms, 3×3×3 k-mesh, bands at 3 k-points): 19 s on 16 vCPUs (Intel Xeon).", "Together these used 18 vCPU-minutes."]}}